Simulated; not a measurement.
{"step": "Si3H8* + Cl* → SiH3SiH2SiH2* + HCl*", "face": "tetragonal MoSi₂(110)", "about": "Part of a network of reactions for the thermal atomic layer deposition of MoSi2 on itself. The slab was cut from the crystal at rev-vdW-DF2's lattice (a = 3.215, c = 7.867 Å), and is 6.8 Å thick, with its lowest 50% of atoms held and Mo and Si outermost. In rev-vdW-DF2 its surface energy is 8% above that of the lowest face that was tried, (112), at chemical potentials midway between those of the film's equilibria with its two neighbouring solids. In rev-vdW-DF2's tests of this slab with Cl, CO and an adatom, a finer k-mesh than the energies' moved an energy of adsorption by up to 0.005 eV (0.2%), a wider cell (where the site was the same) by 0.007 eV (0.3%), and more held layers by 0.04 eV (2.1%), where the percentages are of those energies' mean size. The film is taken to be this form of the crystal, though it may grow in another, or be amorphous.", "method": "Plane-wave PAW DFT in our DFT code. rev-vdW-DF2 made the structures and vibrations, from starts that learned potentials proposed, and r²SCAN+rVV10, optB88-vdW and RPBE are single points on those structures. optB88-vdW is close kin to rev-vdW-DF2, so their agreement shows little, and RPBE has no dispersion, so it binds large fragments too weakly. A star marks what is adsorbed. Each fragment is alone in its cell on a clean face, where a film that grows is crowded and rough. Energies are electronic, with no zero-point energy unless they say so. The slab is Mo28Si56, with its lowest 42 atoms held, in a cell of 1.25 nm² by 22.5 Å, with a dipole correction. Its k-mesh is 2×2 shifted for structures and 3×3 for energies, which are extrapolated from a Gaussian smearing of 0.2 eV. Each energy had a search for lower electronic states. rev-vdW-DF2's also tested for a magnet, and the other methods have spin only where it found one. Wavenumbers are with the slab held still, so by the reduced mass the stretch of a bond to one of its atoms is too low, by up to about half where that atom is much the lighter. Reactants and products are each at their lowest found, and apart, from runs that aren't among those timed here. For a metal complex that any cycle doses, a whole silane, H2, O2, O3 and N2O, that is only among the forms in which it lands from the gas. Atoms count as bonded within 1.22 times the sum of their covalent radii plus 0.1 Å, and hollows of different stacking aren't told apart.", "search": "The learned potential PET-MAD began 18 scans and 40 guesses with the bonds half made, and refined the lowest, which it also tried at 24 other places. Another learned potential climbed from 32 copies of the lowest tops. DFT tried 2 of the lowest paths, and a lower one may exist. Moves between sites and conformers are taken to be faster than the step. One calculator jumped between all these structures, which is the likely cause of any warning on its trajectory's energy.", "known_errors": ["Against 15 barriers of small molecules on Ru, Rh, Ir and NiAl, derived from measurements (three are those of functionals that match molecular beams, one of them RPBE), the mean absolute error was 0.41 eV (46% of the mean size) in rev-vdW-DF2, 0.50 (55%) in r²SCAN+rVV10, 0.35 (39%) in optB88-vdW and 0.16 (18%) in RPBE. On average rev-vdW-DF2 put the 7 from the gas 0.56 eV (77%) too low, the 5 splittings on the surface 0.29 eV (31%) too low and the 3 recombinations 0.28 eV (22%) too high. In rev-vdW-DF2, 29 differences between them of over 0.2 eV (0.87 on average) were 58% off, and 86% had the right sign. So rev-vdW-DF2 missed our pass mark (0.2 eV and 25%, with differences under 50% off and 85% right in sign). RPBE met it. Trends between faces are barely tested. No measured case had a halogen, a precursor or a large ligand, or was on Mo or a silicide.", "A random 162 steps were searched again on PET-MAD alone, about three times as hard and from another seed. In rev-vdW-DF2 its top was over 0.1 eV lower (about 14% of a typical barrier) in 24, and that much higher in 11. Only 10 of the lower ones were converged saddles that lead to the products, and those were at most 0.5 eV lower.", "As a test of the program alone, VASP made r²SCAN+rVV10 single points on the same structures for 1099 steps of smaller fragments without spin. Its barriers differed from our DFT code's by a mean 0.004 eV (0.6% of their mean size), and by at most 0.03."], "outcome": "The top is a saddle that was converged on DFT's forces, with a negative curvature along its mode. DFT relaxations from its two sides gave the structures before and after it. Those could stop at 0.05 eV/Å, so either may be a shelf and no true minimum.", "top_above_the_reactants_eV": {"rev-vdW-DF2": 1.1, "r²SCAN+rVV10": 1.21, "optB88-vdW": 1.15, "RPBE": 1.15, "range": "0.11 eV, 10% of their mean size (0.11 eV without RPBE)"}, "reaction_energy_eV": {"rev-vdW-DF2": 1.03, "r²SCAN+rVV10": 0.99, "optB88-vdW": 1.14, "RPBE": 1.04, "range": "0.15 eV, 14% of their mean size (0.15 eV without RPBE)", "signs": "agree"}, "rates": {"about": "By transition-state theory, at kT/h over the highest in free energy of the top and the two sides, with no tunnelling, diffusion or count of equivalent paths. Where two fragments meet, a constant is per site, and is to be multiplied by both coverages. The adsorbate's atoms vibrate harmonically on a rigid slab, with imaginary modes and those under 50 cm⁻¹ raised to that, which understates the entropy of what is loosely bound.", "°C": [200, 300, 400], "forward": {"rev-vdW-DF2_zero_point_change_to_the_top_eV": -0.11, "rev-vdW-DF2_prefactor_over_the_top_at_300_°C_per_s": "5.4e+12", "log10_rate_constant_per_s": {"rev-vdW-DF2": [2.0, 4.0, 5.3], "r²SCAN+rVV10": [0.9, 3.0, 4.5], "optB88-vdW": [1.6, 3.6, 5.0], "RPBE": [1.6, 3.6, 5.0], "range": [1.1, 1.0, 0.8], "range_without_RPBE": [1.1, 1.0, 0.8]}}, "backward": {"rev-vdW-DF2_zero_point_change_to_the_top_eV": -0.07, "rev-vdW-DF2_prefactor_over_the_top_at_300_°C_per_s": "1.2e+12", "log10_rate_constant_per_s": {"rev-vdW-DF2": [12.0, 12.1, 12.1], "r²SCAN+rVV10": [10.5, 10.8, 11.0], "optB88-vdW": [12.8, 12.6, 12.6], "RPBE": [11.7, 11.8, 11.8], "range": [2.3, 1.8, 1.6], "range_without_RPBE": [2.3, 1.8, 1.6]}}}, "in_rev-vdW-DF2": {"apart": {"Si3H8*": "Si to 1 Mo and 1 Si (×2); H to 1 Mo (×3); Si to 1 Mo and 2 Si", "Cl*": "Cl to 1 Mo", "HCl*": "Cl to 1 Mo", "SiH3SiH2SiH2*": "Si to 1 Mo and 2 Si (×2); H to 1 Mo (×3); Si to 1 Mo and 1 Si"}, "along_the_path": {"before": {"eV_against_the_top_on_the_structures_mesh": -0.96, "parting_Si8–H11_Å": 1.5, "forming_H11–Cl12_Å": 3.42, "bonded": "Si to 1 Mo and 1 Si (×2); H to 1 Mo (×3); Si to 1 Mo and 2 Si; Cl to 1 Mo"}, "top": {"eV_against_the_top_on_the_structures_mesh": 0.0, "parting_Si8–H11_Å": 2.13, "forming_H11–Cl12_Å": 1.44, "bonded": "Si to 1 Mo; H to 1 Mo (×3); Si to 1 Mo and 1 Si; Si to 1 Mo and 2 Si; Cl to 1 Mo"}, "after": {"eV_against_the_top_on_the_structures_mesh": -0.07, "parting_Si8–H11_Å": 2.6, "forming_H11–Cl12_Å": 1.33, "bonded": "Si to 1 Mo; H to 1 Mo (×3); Si to 1 Mo and 1 Si; Si to 1 Mo and 2 Si; Cl to 1 Mo"}}, "at_the_top": {"bonds_to_the_slab_Å": {"Si1–Mo(s)": [2.66], "H3–Mo(s)": [1.79], "Si5–Mo(s)": [2.67], "Si5–Si(s)": [2.71], "H7–Mo(s)": [1.8], "Si8–Si(s)": [2.41, 2.85], "Si8–Mo(s)": [2.57], "H9–Mo(s)": [1.79], "Cl12–Mo(s)": [2.61]}, "own_bonds_Å": {"Si1–H2": 1.51, "Si1–H3": 1.78, "Si1–H4": 1.51, "Si1–Si5": 2.39, "Si5–H6": 1.51, "Si5–H7": 1.78, "Si5–Si8": 2.4, "Si8–H9": 1.83, "Si8–H10": 1.51, "H11–Cl12": 1.44}, "bader_charge_e": -0.84, "bader_charges_e": {"Si1": 1.52, "Si5": 0.9, "Si8": 0.72, "Cl12": -0.39}, "work_function_eV": {"clean": 4.45, "with_it": 4.78}, "d_band_centre_of_the_bonded_atoms_when_clean_eV": -0.11, "largest_move_of_a_slab_atom_Å": 0.15, "wavenumbers_cm-1": "135i 67 89 116 146 157 190 196 223 273 316 334 337 348 376 390 412 476 527 598 617 654 671 700 793 841 885 896 1130 1623 1631 1638 2020 2035 2048 2062", "structure_Å": "Si1 0.00 0.00 2.40; H2 -1.31 0.43 3.00; H3 0.35 1.57 1.63; H4 1.05 0.36 3.42; Si5 0.25 -2.38 2.28; H6 -0.04 -3.01 3.62; H7 -0.79 -3.69 1.69; Si8 2.61 -2.77 2.07; H9 4.06 -1.73 1.70; H10 3.33 -3.10 3.35; H11 2.37 -4.88 2.22; Cl12 2.66 -6.26 2.52; Mo(s) 0.35 0.97 -0.05; Si(s) 1.25 -1.44 -0.05; Mo(s) -0.50 -3.42 -0.06; Si(s) 2.08 -4.06 0.10; Mo(s) 3.80 -1.94 -0.06; Mo(s) 2.95 -6.47 -0.06"}}, "run_times": ["a search for a fragment's poses with the learned potential PET-MAD (95 atoms): 1,350 s on 16 vCPUs (AMD EPYC).", "a search for a step's saddles with the learned potential PET-MAD (96 atoms): 1,043 s on 16 vCPUs (Intel Xeon).", "rev-vdW-DF2 search for a saddle and its ends in our DFT code, with the learned potential PET-MAD choosing the steps (96 atoms): 493 s on 16 vCPUs (AMD EPYC).", "rev-vdW-DF2 relaxation of a slab in our DFT code (84 atoms): 23 s on 16 vCPUs (AMD EPYC).", "rev-vdW-DF2 single point on a slab in our DFT code, with a search for lower electronic states, 3 runs (84 to 96 atoms): 35 to 324 s each on 16 vCPUs (AMD EPYC, Intel Xeon).", "r²SCAN+rVV10 single point on a slab in our DFT code, with a search for lower electronic states, 2 runs (84 to 96 atoms): 185 to 251 s each on 16 vCPUs (AMD EPYC, Intel Xeon).", "optB88-vdW single point on a slab in our DFT code, with a search for lower electronic states, 2 runs (84 to 96 atoms): 63 to 190 s each on 16 vCPUs (Intel Xeon).", "RPBE single point on a slab in our DFT code, with a search for lower electronic states, 2 runs (84 to 96 atoms): 55 to 101 s each on 16 vCPUs (Intel Xeon).", "searches for saddles and their ends with a learned potential, and not DFT (96 atoms): 26 s on one shared H100.", "rev-vdW-DF2 force constants of an adsorbate by finite differences in our DFT code, 2 runs (96 atoms): 517 to 547 s each on 16 vCPUs (AMD EPYC, Intel Xeon)."]}